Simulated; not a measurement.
{"formula": "BeO", "space_group": "P6_3mc", "property": "barrier to an ion's migration", "of": {"ion": "Be", "charge": 2, "mechanism": "interstitial", "path": "the easiest"}, "method": {"name": "r²SCAN in a supercell, on paths from nudged elastic bands in the learned potential PET-MAD", "program": "The DFT code, with UPET 0.3.1 and ASE 3.30 for the paths", "known_error": "For insulators' own interstitials we have compared only four barriers with measurements, and plain r²SCAN was 0.2 to 0.4 eV too low for F in three fluorites, and 0.06 for Ag in AgBr."}, "notes": ["The barrier is the least energy, above the lowest form of one isolated interstitial, at which the hops that were found join into an endless path. The energy to make the interstitial, its binding to other defects, and zero-point motion are left out.", "The potential's own values, the hops' lengths and the size corrections come from structures that the learned potential PET-MAD relaxed and DFT didn't. The potential was trained on r²SCAN, and has no notion of charge.", "Each energy has its own size correction, for the strain between the defect and its periodic copies, which the potential finds in a cell of 216 atoms.", "Fixed settings of the search for hops, unless a run says otherwise: BFGS relaxes the defect's forms to 0.015 eV/Å or for 150 steps, whichever comes first. A band starts with 5 to 9 images between its ends, and has springs of 1 eV/Å² and the improved tangent. FIRE moves it to 0.3 eV/Å or for 25 steps, and then, with its top image climbing and looser limits for the others, to 0.04 eV/Å or for 80 steps. A band that passes a resting place is split there. A top image that hasn't settled is then moved on its own, by BFGS. A hop is given up if its ends relax to other places, if over 0.12 eV/Å is left on its top image, or if an atom jumps over 2.2 Å between images. In a larger cell BFGS relaxes each form and saddle to 0.01 eV/Å or for 110 steps, with a saddle kept from moving along its band. Any band still running 120 minutes into the search is stopped, and so is any relaxation at 180 minutes.", "Fixed settings of DFT's correction of a hop: it takes up to 10 quasi-Newton steps, which start from the potential's force constants and move no atom over 0.2 Å. They end once the next is predicted to change the energy by under 0.02 eV, or 0.06 after the last that is allowed, and that change is added. A saddle whose first forces reach 0.15 eV/Å (rms) is also tested by a step off it, if any step is left.", "The remaining notes are on the crystal's structure and ground state.", "The gap in r²SCAN is typically 20 to 30% too narrow, by our tests."], "caution": "Some of these results are doubtful; see the notes after them.", "values": {"barrier_eV": 0.35, "path_crosses_the_crystal": "in all three directions", "hops_calculated_in_DFT": [{"between": "form A and form B", "atoms_move_by_Å": [1.54, 1.48], "saddle_above_the_lowest_form_eV": 0.35}], "energy_above_the_lowest_form_eV": {"form A": 0.0, "form B": 0.03}, "neighbours_of_the_ion_that_moves_farthest": {"at_the_limiting_saddle": "3 O at 1.52 to 1.55 Å and 3 Be at 1.92 to 2.24 Å", "nearest_other_atom_there": "O at 2.19 Å", "nearest_O_there_had_they_not_moved": "1.47 to 1.60 Å"}, "size_correction_in_the_barrier_eV": -0.12, "by_the_learned_potential_alone": {"barrier_eV": 0.52, "energies_along_the_limiting_hop_without_size_correction_eV": [0.0, 0.1, 0.34, 0.64, 0.44, 0.16, 0.08], "limiting_hop_bows_by_Å": 0.4}}, "structure": {"cell": {"a": 2.69, "c": 4.37}, "sites": [["Be", "2b", "1/3", "2/3", 0], ["O", "2b", "1/3", "2/3", 0.3777]], "relaxed_in": "r²SCAN", "starting_structure": "a measured one from the Crystallography Open Database"}, "ground_state": {"method": "r²SCAN", "program": "dft", "energy_above_hull_meV_per_atom": 0, "magnetic_order": "none"}, "notes_on_the_results": {"notes": ["The supercell has 72 atoms and repeats every 8.1 Å, with the crystal's lattice held. The interstitial is made by adding Be²⁺, against a uniform background charge, so no polaron goes with it.", "As the potential relaxes it, without DFT, the interstitial can rest in several forms. Form A is at (0.00, 0.00, 0.24), with 3 O at 1.58 Å and 6 Be at 2.06 to 2.10 Å. Form B, which is 0.05 eV higher, is a pair of Be atoms 2.13 Å apart, in place of one on a site of Be. Form C, which is 0.63 eV higher, is at (0.67, 0.33, 0.21), with 4 O at 1.47 to 1.62 Å and 1 Be at 1.70 Å.", "The path that was followed crosses the crystal in the ab plane. With other hops, which only the potential followed here and puts no higher than the limiting one, a path crosses the crystal in all three directions.", "On the potential's interstitial and saddle, r²SCAN found forces of 0.13 eV/Å (rms). Relaxing them in r²SCAN moved atoms by up to 0.03 Å. That took 1 step for the interstitial and 1 step for the saddle.", "Joining hops into one network in all three directions takes 0.35 eV, by a calculation that rests partly on structures which only the potential relaxed.", "In the supercell the potential has 0.64 eV for the saddle that limits its own easiest path, and on the same structures, with no atom moved, a second potential, PET-OMat, has 1.02 eV.", "The search follows a limited number of forms and hops, and can miss a lower path. Of 12 candidate hops, 7 were followed to a saddle, and 4 of those proved to be several hops in a row."]}, "run_times": {"this_property": ["The learned potential PET-MAD, relaxations and nudged elastic bands for an interstitial's hops (73 atoms, at least 7 paths, minima and saddles relaxed again with 217 atoms): 11 min on 16 vCPUs (AMD EPYC).", "The learned potential PET-MAD, finite-difference Hessian to precondition DFT's steps, 3 runs (73 atoms): 49 to 56 s each on 4 vCPUs (Intel Xeon), summing to 2.7 min.", "r²SCAN single point, 6 runs (73 atoms, 1 k-point, charged cell): 10 to 12 s each on 4 vCPUs (AMD EPYC), summing to 64 s.", "Together these used 3.3 vCPU-hours."]}}